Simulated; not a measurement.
{"formula": "TiV2Pd9", "space_group": "P4/mmm", "property": "relaxed structure and formation energy", "method": {"name": "r²SCAN", "program": "dft", "known_error": "On magnetic metals in our tests, it missed measured formation enthalpies by 0.08 eV per atom and volumes by 2% on average. Its competing phases and elements may have used any of our builds. Put on one zero, their energies agreed within 0.13 meV per atom in nine of ten, but about one magnetic run in fifty ended in another state."}, "notes": ["A learned potential took the relaxation's first steps, and DFT finished it. No distortion of lower symmetry was looked for, except any that an order of spins or orbitals brings, so the crystal may be unstable against one.", "The hull is built from a list of measured and predicted phases of these elements, in the same method. Most of those were relaxed by a learned potential and then loosely by DFT, which in a few left the potential's cell as it was.", "In our tests the cohesive energies of 22 transition metals missed by 0.4 eV per atom on average, and a compound carries its elements' errors in proportion.", "The states at the Fermi level are averaged over about 0.1 eV.", "A label such as Pd1 counts that element's sites, in the structure's order.", "The formation energy is relative to ω-Ti (lower in r²SCAN than its usual form), bcc V and fcc Pd (ferromagnetic in r²SCAN, unlike the real metal; the moments lower that metal by about 10 meV per Pd atom).", "Our list of phases has no other structure of this formula, so none was compared.", "r²SCAN can give a metal moments that are too large, or that the real one lacks, and can choose the wrong order."], "values": {"formation_energy_eV_per_atom": -0.403, "energy_above_hull_meV_per_atom": 2, "cohesive_energy_eV_per_atom": 4.65, "band_gap_eV": 0.0, "states_at_fermi_level_per_eV_per_atom": 0.55, "unenhanced_sommerfeld_coefficient_mJ_per_K2_per_mol_of_atoms": 1.3, "density_g_per_cm3": 10.45, "volume_Å3_per_atom": 14.67, "magnetic_order": "antiferromagnetic", "kind_of_order_is_decided_in_this_method": true, "net_moment_μB_per_formula_unit": 0.0, "dimensions_of_bonding": 3, "is_polar": false, "nearest_neighbours_Å": {"V–Pd": 2.72, "Pd–Pd": 2.74, "Ti–Pd": 2.74}, "neighbours": {"Ti": "12 Pd (8 at 2.74 and 4 at 2.75 Å) [cuboctahedron]", "V": "12 Pd (4 at 2.72, 4 at 2.75 and 4 at 2.78 Å) [cuboctahedron]", "Pd1": "8 Pd at 2.74 Å and 4 Ti at 2.75 Å [cuboctahedron]", "Pd2": "4 V at 2.72 Å and 8 Pd (4 at 2.75 and 4 at 2.76 Å) [cuboctahedron]", "Pd3": "8 Pd (4 at 2.75 and 4 at 2.76 Å) and 4 V at 2.75 Å [cuboctahedron]", "Pd4": "2 Ti at 2.74 Å, 8 Pd (2 at 2.74 and 6 at 2.75 Å) and 2 V at 2.78 Å [cuboctahedron]"}, "shortest_distances_of_other_pairs_Å": {"V–V": 3.8, "Ti–Ti": 3.89, "Ti–V": 3.92}, "lowest_mixture_of_other_formulas": [{"formula": "VPd3", "space_group": "I4/mmm", "share_of_atoms": 0.667, "formation_energy_eV_per_atom": -0.278, "structure_is_from": "the Materials Project"}, {"formula": "TiPd3", "space_group": "P6_3/mmc", "share_of_atoms": 0.333, "formation_energy_eV_per_atom": -0.658, "structure_is_from": "the Materials Project"}], "energy_above_that_mixture_meV_per_atom": 2}, "structure": {"cell": {"a": 3.888, "c": 11.643}, "sites": [["Ti", "1a", 0, 0, 0], ["V", "2g", 0, 0, 0.3368], ["Pd", "1c", 0.5, 0.5, 0], ["Pd", "2e", 0, 0.5, 0.5], ["Pd", "2h", 0.5, 0.5, 0.3323], ["Pd", "4i", 0, 0.5, 0.1658]], "relaxed_in": "r²SCAN", "before_relaxation": {"source": "a calculated one from the Alexandria database", "space_group": "P4/mmm", "cell": {"a": 3.91, "c": 11.752}, "sites": [["Ti", "1a", 0, 0, 0], ["V", "2g", 0, 0, 0.3355], ["Pd", "1c", 0.5, 0.5, 0], ["Pd", "2e", 0, 0.5, 0.5], ["Pd", "2h", 0.5, 0.5, 0.3335], ["Pd", "4i", 0, 0.5, 0.1668]]}}, "run_times": {"relaxation_and_ground_state": ["The learned potential PET-OMat, first guess at the structure, which DFT may not use (12 atoms): 8 s on 4 vCPUs (Intel Xeon).", "r²SCAN single point, 4 runs (12 atoms): from 16 s (256 k-points, light settings) to 46 s (256 k-points, spin-polarised, light settings) on 4 vCPUs (Intel Xeon), summing to 1.9 min.", "r²SCAN single point, 12 runs (spin-polarised): from 11 s to 28 s (both of those: 24 atoms, 128 k-points, light settings) on 16 vCPUs, summing to 3.9 min.", "r²SCAN relaxation, 2 runs (12 atoms, spin-polarised): 9 s (200 k-points, 5 steps) and 19 s (486 k-points, 4 steps) on 16 vCPUs (AMD EPYC).", "r²SCAN single point with band energies (24 atoms, 294 k-points, bands at 72 k-points, spin-polarised): 50 s on 16 vCPUs (AMD EPYC).", "Together these used 91 vCPU-minutes."]}}